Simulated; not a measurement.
{"material": "amorphous Ti₅₂La₄₈ oxide", "nominal_atomic_percent": {"La": 17.39, "O": 63.77, "Ti": 18.84}, "how_its_cells_were_made": "The learned potential PET-MAD-S 1.6 cooled 6 melts of about 101 atoms (starting temperature 3500 to 4200 K) at 77 to 93 K/ps, with its pressure corrected to DFT's, to 45% of their starting temperature, and then to 300 K in a few ps. VASP, in r²SCAN+rVV10 without spin, then relaxed each glass's atoms and volume at 0 K. Springs kept the hot anions from pairing. So fast a quench leaves more disorder than a real glass has, and the composition may really crystallise or unmix.", "cell": "Number 2 of 6. One cell's values scatter about the glass's.", "atoms_in_the_cell": {"La": 18, "O": 65, "Ti": 19}, "structure": {"method": "A learned potential's quench, last relaxed in r²SCAN+rVV10 by our DFT code.", "cubic_cell_side_angstrom": 11.299, "positions_angstrom": {"La": [[3.05, 10.2, 7.69], [1.5, 1.98, 10.02], [8.24, 2.76, 4.1], [1.45, 3.16, 3.55], [3.5, 6.68, 5.68], [0.01, 5.07, 0.32], [2.3, 10.52, 1.29], [11.18, 7.52, 7.01], [8.64, 8.56, 10.39], [9.27, 1.43, 0.26], [5.22, 8.25, 2.84], [7.77, 5.76, 1.57], [11.02, 3.01, 6.94], [3.51, 2.8, 6.75], [8.87, 0.0, 7.13], [5.61, 6.1, 8.85], [3.54, 5.57, 0.95], [5.31, 0.16, 4.73]], "O": [[9.92, 1.19, 5.33], [4.49, 8.18, 7.83], [5.05, 9.88, 0.8], [8.04, 3.53, 0.57], [7.32, 1.58, 6.11], [4.98, 8.63, 5.14], [5.03, 3.52, 0.2], [1.31, 9.02, 2.9], [0.98, 0.13, 3.94], [8.07, 10.5, 0.79], [2.97, 9.09, 10.47], [2.09, 8.88, 5.81], [3.16, 7.02, 3.21], [1.7, 3.69, 8.37], [9.41, 10.59, 9.37], [8.85, 2.22, 8.15], [9.2, 6.9, 5.44], [6.37, 3.81, 2.69], [8.29, 5.19, 3.84], [6.23, 8.07, 10.09], [0.42, 6.76, 4.46], [5.59, 6.58, 1.3], [7.5, 4.67, 8.6], [9.02, 7.37, 8.38], [3.68, 3.66, 2.53], [1.81, 6.35, 7.18], [7.52, 1.42, 2.13], [0.5, 0.04, 11.0], [10.2, 1.49, 2.63], [9.2, 5.96, 10.67], [10.38, 5.1, 7.75], [5.79, 2.37, 8.42], [3.62, 1.09, 10.99], [2.36, 3.63, 0.16], [10.15, 5.96, 2.27], [1.6, 7.27, 0.81], [3.65, 10.2, 3.29], [7.42, 4.21, 6.05], [3.43, 1.18, 8.5], [3.47, 6.15, 9.94], [3.12, 0.07, 5.61], [1.5, 2.56, 5.73], [3.29, 4.47, 4.89], [10.55, 3.99, 4.57], [5.64, 5.76, 4.45], [2.14, 1.49, 1.84], [9.5, 9.94, 3.54], [7.6, 8.08, 3.67], [0.83, 6.34, 9.63], [5.02, 1.3, 1.94], [6.47, 1.2, 11.03], [1.0, 9.12, 8.62], [1.35, 5.21, 2.33], [5.41, 10.58, 6.87], [5.11, 2.54, 4.87], [10.19, 9.49, 6.03], [5.18, 10.65, 9.42], [7.6, 9.52, 6.08], [0.29, 0.57, 8.31], [3.98, 5.03, 7.6], [11.07, 8.78, 10.77], [10.83, 2.94, 10.91], [8.46, 8.0, 1.28], [6.61, 6.94, 6.72], [6.58, 10.31, 2.91]], "Ti": [[2.24, 10.13, 4.49], [4.85, 9.19, 10.43], [1.32, 7.95, 10.37], [6.47, 2.82, 1.1], [10.17, 5.71, 4.04], [8.2, 9.41, 2.33], [3.53, 2.4, 1.09], [4.83, 4.04, 3.93], [9.06, 5.63, 8.85], [7.26, 5.87, 5.35], [6.3, 0.11, 1.34], [7.32, 2.9, 7.52], [10.51, 0.27, 3.88], [11.24, 10.48, 9.47], [5.83, 8.82, 6.68], [8.84, 8.7, 5.06], [4.95, 1.16, 9.64], [1.38, 7.15, 2.84], [2.36, 5.4, 8.61]]}}, "density": {"method": "The volume that VASP's r²SCAN+rVV10 gave after the learned potential's quench.", "known_error": "It was 4% from the measured density (root mean square) in 45 oxide glasses and dense films.", "g_per_cm3": 5.12}, "thermal_conductivity": {"method": "Calculated by the harmonic theory of Allen and Feldman, in r²SCAN+rVV10 without spin, by our plane-wave PAW DFT code. That relaxed the cell's atoms again at its volume, to 0.003 eV/Å, and found its force constants by perturbation theory, at 500 eV and Γ. They were interpolated to 4×4×4 wavevectors, with the long-ranged forces of the Born charges. A mode's diffusivity sums its couplings to the others by the heat flux, and we gave that sum's delta function a Gaussian's standard deviation of 1 meV, which is four spacings of the lower half of the modes. The modes have Bose–Einstein statistics, and the structure is frozen at every temperature. Anharmonicity, the long free paths of sound waves, any electrons' heat and a film's interfaces are left out.", "known_error": "It usually reads low, and it failed its check on films. For about 55 bulk oxide glasses at room temperature, it gave a median 0.8 of the measured value, and 0.65 to 1.1 for eight in ten. About a quarter of those were measured as diffusivities, which we multiplied by our own heat capacities. For 19 oxide and nitride films the median was 0.8 too, but that range was 0.5 to 1.6, and it predicted the changes between one laboratory's films no better than assuming none. In–Zn and In–Ga–Zn oxides read 0.45 to 0.75, and no oxide of Hf or Zr could be checked. Other temperatures are nearly unchecked, and the cold values can be much lower still, as Si₃N₄'s was at 100 K.", "at_300_k_w_per_m_k": 0.776, "along_x_y_and_z_at_300_k_w_per_m_k": [0.748, 0.801, 0.78], "by_temperature_w_per_m_k": {"100 K": 0.393, "150 K": 0.539, "200 K": 0.646, "250 K": 0.722, "300 K": 0.776, "400 K": 0.844, "500 K": 0.881, "600 K": 0.904}}, "dielectric_response": {"method": "Perturbation theory in r²SCAN+rVV10 by our DFT code, on a shifted 2×2×2 mesh, with the ions' part from the harmonic modes at Γ. One soft mode can dominate that part in a cell.", "known_error": "These weren't themselves checked against measurements. In 356 oxide cells both constants were a median 2% above those of a method in VASP, whose static constant erred by about 25% against measured oxides. That one was 1.6 to 1.8 times too high for five of nine films with much La or Zr, and only 0.4 to 0.6 of the four highest measured constants, those of Nb₂O₅, SrTa₂O₆, LaLuO₃ and a bismuth borate.", "electronic_dielectric_constant": 4.49, "static_dielectric_constant": 23.8, "mean_born_charges_e": {"La": 4.27, "O": -2.51, "Ti": 4.52}}, "run_times": ["r²SCAN+rVV10 relaxation, perturbation theory with a field and Allen–Feldman sums in our DFT code (102 atoms): 584 s on 16 vCPUs (AMD EPYC)."]}